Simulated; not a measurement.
{"formula": "RuB", "space_group": "P-6m2", "property": "electric field gradients and quadrupole couplings", "method": {"name": "r²SCAN", "program": "dft", "known_error": "In our tests on 74 crystals, 83 quadrupole couplings of various elements lay typically 10% from the measured ones, and within 25% four times in five, though small ones can be far off."}, "notes": ["The gradients are for atoms at rest. Vzz is the tensor's principal value of largest size. A coupling is the size of eQVzz/h, for the isotope's tabulated quadrupole moment Q (Stone, IAEA, INDC(NDS)-0833, 2021)."], "caution": "Some of these results are doubtful; see the notes after them.", "structure": {"cell": {"a": 2.857, "c": 2.845}, "sites": [["Ru", "1a", 0, 0, 0], ["B", "1d", "1/3", "2/3", 0.5]], "relaxed_in": "r²SCAN", "starting_structure": "a calculated one from the Materials Cloud three-dimensional crystals database, as copied in the data set Massive Atomic Diversity"}, "values": {"sites": {"Ru": {"Vzz_1e21_V_per_m2": -7.42, "asymmetry": 0.0, "isotope": "101Ru", "quadrupole_coupling_size_MHz": 82.5, "highest_NQR_line_MHz": 24.8}, "B": {"Vzz_1e21_V_per_m2": -0.21, "asymmetry": 0.0, "Vzz_axis": "along c", "isotope": "11B", "quadrupole_coupling_size_MHz": 0.21, "highest_NQR_line_MHz": 0.105}}}, "ground_state": {"method": "r²SCAN", "program": "dft", "energy_above_hull_meV_per_atom": 0, "magnetic_order": "none"}, "notes_on_the_results": {"notes": ["By Löwdin's projections, B's p orbital along the axis of Vzz holds 0.83 electrons, and the two across it 0.78 each on average. These counts move charge from anions to cations, so they compare only between sites with like neighbours, and to about 0.03 electron. So small an imbalance says little about the gradient.", "At Ru, a coarser mesh of k-points may change the gradient by up to a quarter, or by 0.04 × 10²¹ V/m² where it is small."]}, "run_times": {"this_property": ["r²SCAN single point with electric field gradients, 2 runs (2 atoms): 9 s (29×29×29 k-mesh) and 37 s (39×39×39 k-mesh) on 4 vCPUs.", "r²SCAN single point (2 atoms, 23×23×23 k-mesh): 7 s on 4 vCPUs (AMD EPYC).", "Together these used 3.5 vCPU-minutes."]}}